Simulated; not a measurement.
{"formula": "Sm3AlC", "space_group": "Pm-3m", "property": "electric field gradients and quadrupole couplings", "method": {"name": "r²SCAN", "program": "our DFT code", "known_error": "In our tests on 74 crystals, 83 quadrupole couplings of various elements lay typically 10% from the measured ones, and within 25% four times in five, though small ones can be far off."}, "notes": ["The gradients are for atoms at rest. Vzz is the tensor's principal value of largest size.", "In our tests on five metals of lanthanides with 4f in the core, each relaxed in both codes, our DFT code's and VASP's gradients at atoms other than the lanthanide and Pt differed by up to a quarter, and small ones and their asymmetries by more.", "The remaining notes are on the crystal's structure and ground state.", "Sm is calculated as trivalent, with its 4f electrons held in the core, so their moment and levels are left out. Its PAW file is pslibrary's, regenerated with an added f projector that was set by agreement with VASP."], "values": {"sites": {"Sm": {"Vzz_1e21_V_per_m2": null}, "Al": {"Vzz_1e21_V_per_m2": 0.0}, "C": {"Vzz_1e21_V_per_m2": 0.0}}}, "structure": {"cell": {"a": 5.013}, "sites": [["Sm", "3c", 0, 0.5, 0.5], ["Al", "1a", 0, 0, 0], ["C", "1b", 0.5, 0.5, 0.5]], "relaxed_in": "r²SCAN", "starting_structure": "a calculated one from the Materials Project"}, "ground_state": {"method": "r²SCAN", "program": "our DFT code", "energy_above_hull_meV_per_atom": 0, "magnetic_order_without_4f_moments": "none"}, "notes_on_the_results": {"notes": ["In 10²¹ V/m², Vzz comes out as −40.1 (asymmetry 0.00) at Sm. That isn't given as a value, since the 4f electrons are frozen as a round shell, which leaves out their own gradient."]}, "run_times": {"this_property": ["Our DFT code, r²SCAN single point with electric field gradients, 2 runs (5 atoms): 8 s (1,458 k-points) and 12 s (3,456 k-points) on 4 vCPUs (AMD EPYC)."]}}